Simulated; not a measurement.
{"formula": "V2SeS3", "space_group": "C2/m", "property": "band gap", "method": {"name": "HSE06, without phonons or spin–orbit coupling", "program": "dft", "known_error": "In our tests HSE06 left no gap in two magnets that are measured to have one of about 1 eV or more."}, "notes": ["The calculation keeps the crystal's symmetry, so it could miss a gap that needs orbitals or charges to order, or atoms to pair.", "The remaining notes are on the crystal's structure and ground state.", "Without a U, r²SCAN+rVV10 can turn an insulating sulfide or selenide with moments into a metal, as r²SCAN did GaV₄S₈ in our tests, though most such metals had no gap in HSE06 either.", "r²SCAN+rVV10 can give a metal moments that are too large, or that the real one lacks, and can choose the wrong order."], "caution": "Some of these results are doubtful; see the notes after them.", "values": {"band_gap_eV": 0.0}, "structure": {"cell": {"a": 15.304, "b": 3.262, "c": 11.476, "beta": 127.67}, "sites": [["V", "4i", 0.2517, 0, 0.3841], ["V", "4i", 0.2471, 0, 0.8819], ["Se", "4i", 0.377, 0, 0.8127], ["S", "4i", 0.1298, 0, 0.9435], ["S", "4i", 0.1302, 0, 0.445], ["S", "4i", 0.3621, 0, 0.3009]], "relaxed_in": "r²SCAN+rVV10", "starting_structure": "a calculated one from the Alexandria database"}, "ground_state": {"method": "r²SCAN+rVV10", "program": "dft", "energy_above_hull_meV_per_atom": 61, "band_gap_eV": 0.0, "magnetic_order": "ferromagnetic", "kind_of_order_is_decided_in_this_method": false}, "notes_on_the_results": {"notes": ["Neither spin has a gap at the Fermi level in HSE06.", "HSE06's state is the lower of two that were found with the d or f orbitals filled differently, by 11 meV per atom.", "The remaining notes are on the crystal's structure and ground state.", "The magnetic order is undecided, since the lowest states are too close to rank with confidence."]}, "run_times": {"this_property": ["HSE06 single point with band energies, 2 runs (12 atoms, 81 k-points, bands at 13 k-points, spin-polarised): 95 s to 3.9 min each on 16 vCPUs.", "PBEsol+U single point, 5 runs (12 atoms, 24 k-points, spin-polarised): 40 to 54 s each on 4 vCPUs (Intel Xeon), summing to 4.1 min.", "PBEsol+U search for the lowest filling of the orbitals (12 atoms, 24 k-points, spin-polarised, light settings): 3.9 min on 4 vCPUs (Intel Xeon).", "PBEsol+U single point (12 atoms, 24 k-points, spin-polarised): 14 s on 4 vCPUs (Intel Xeon).", "Together these used 2.0 vCPU-hours."]}}